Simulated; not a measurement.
{"formula": "Mn2CuAl3", "space_group": "Cmmm", "property": "magnetic ground state among collinear orders", "method": {"name": "r²SCAN", "program": "dft", "known_error": "On metals of V to Ni other than oxides and halides in our tests, it told rightly whether a magnet has a net moment or is an antiferromagnet in 82 of 96, made strong magnets' net moments 14% too large on average, and gave moments to 13 of 22 that have no magnetic order. Its competing phases and elements may have used any of our builds. Put on one zero, their energies agreed within 0.13 meV per atom in nine of ten, but about one magnetic run in fifty ended in another state."}, "notes": ["The moments are spins alone, and a site's is that within a sphere whose radius is about 0.4 of its atom's shortest bond.", "A label such as Al1 counts that element's sites, in the structure's order.", "Plain r²SCAN's moments in the antiferromagnetic metals that we tested were about right where the measured ones are large, but 1 to 2 μB too high where those are about 2 μB or less. Plain r²SCAN also gives moments, small or large, to many metals that have no magnetic order.", "r²SCAN's large moments on Mn made several metals' volumes over 5% too large in our tests."], "caution": "Some of these results are doubtful; see the notes after them.", "structure": {"cell": {"a": 3.873, "b": 11.742, "c": 3.561}, "sites": [["Mn", "4i", 0, 0.3339, 0], ["Cu", "2a", 0, 0, 0], ["Al", "2c", 0.5, 0, 0.5], ["Al", "4j", 0, 0.1667, 0.5]], "relaxed_in": "r²SCAN", "starting_structure": "a calculated one from the Alexandria database"}, "values": {"magnetic_order": "antiferromagnetic", "kind_of_order_is_decided_in_this_method": false, "net_moment_μB_per_formula_unit": 0.0, "site_moments_μB": {"Mn": [3.09, -3.09], "Al1": [0.08, -0.08, 0.0], "Al2": [0.1, -0.1, 0.0]}, "list_of_orders": [{"order": "parallel spins", "energy_meV_per_magnetic_atom": 0}, {"order": "the ground state's order (spins opposed in none of the Mn–Mn pairs at 2.79 Å, half at 3.51 Å and none at 3.92 Å)", "energy_meV_per_magnetic_atom": 2.9}, {"order": "spins opposed in none of the Mn–Mn pairs at 2.79 Å, all at 3.51 Å and none at 3.92 Å", "energy_meV_per_magnetic_atom": 31}, {"order": "spins opposed in none of the Mn–Mn pairs at 2.79 Å, all at 3.51 Å and all at 3.92 Å", "energy_meV_per_magnetic_atom": 42}, {"order": "spins opposed in all of the Mn–Mn pairs at 2.79 Å, none at 3.51 Å and none at 3.92 Å", "energy_meV_per_magnetic_atom": 105}]}, "ground_state": {"method": "r²SCAN", "program": "dft", "energy_above_hull_meV_per_atom": 9}, "notes_on_the_results": {"notes": ["By their coarse meshes of k-points, the list's energies can be several meV off.", "The crystal's relaxation moved far from the starting structure.", "Another structure of this formula, one built by analogy with a form of Co₂CuAl₃, in space group P4/mmm, lies 6 meV per atom below the crystal.", "The magnetic order is undecided, since the lowest states are too close to rank with confidence. One of them has a net moment of 5.8 μB per formula unit, and the values are for another. Spins are parallel out to 2.76 Å, and opposed in half of the Mn–Mn pairs at 3.56 Å and in none at 3.87 Å. The spins form (001) layers 3.6 Å apart, two up and two down.", "This is the lowest state found from 18 collinear starts. The list's distances and energies, per Mn, are from rougher runs with fewer k-points, on the structure relaxed from parallel spins. With the two compared states relaxed and with the full k-points, this state lies 2.3 meV per Mn below parallel spins. The list leaves out further states, from +86 up.", "In its magnetic order, a distortion shifts atoms by up to 0.01 Å, which is averaged out in the structure that is given."]}}